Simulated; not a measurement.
{"material": "amorphous Ge₄₉In₂₀Se₃₁", "family": "selector and phase-change alloys", "design": {"base": "Ge", "second": "Se", "second_percent": 31, "third": "In", "third_percent": 20, "fourth": null, "fourth_percent": 0}, "nominal_atomic_percent": {"Ge": 49.0, "In": 20.0, "Se": 31.0}, "method": "One cell of this glass, which learned potentials quenched from the melt and DFT then relaxed. One cell's values scatter about the glass's. The melts were cooled under a load, which was chosen to bring six trial glasses near their measured densities. So fast a quench leaves more disorder than a real glass has, and the composition may really crystallise or unmix. VASP then calculated the cells in r²SCAN+rVV10 at one k-point, without spin. A learned potential proposes how the ions follow a strain or a field, and directions in which it slides are pinned. That can leave one cell's modulus a fifth too high. The moduli are Voigt's averages, an upper bound. Neighbours are counted within 0.4 Å of the sum of their covalent radii but not across four-membered rings, and their means are over the atoms. The mean bond length averages each kind of bond's median. The formation energy is from the elements' crystals and molecules, with no correction. The electrons' responses are plain r²SCAN's. The spectrum is of independent electrons on a finer mesh, with the empty bands raised by HSE06's shift. Tauc's line is fitted where α is 100,000 to 400,000 per cm. The index is at 1550 nm, from that spectrum alone. The index leaves out the defects' absorption, below the Tauc gap or under 0.25 eV in r²SCAN. A nearly gapless cell's index can be a fifth from the others'.", "check_against_measurements": {"summary": "Against measurements on chalcogenide films and glasses, this method's mean error, and its root-mean-square error in a change, were: density 3% low and 4% (32 cases, and 1 with no value); Young's modulus 14% low and 20% (32 cases); index 7% high and 11% (18 cases); dielectric constant κ 4% high and 24% (8 cases, and 2 with no value); Tauc gap 22% low and 29% (27 cases). Over amorphous materials of all sorts, they were 1% high and 2% for 50 bond lengths, and 1% high and 13% for 53 coordination numbers. Between like materials the Tauc gap did no better than predicting no change. There were too few cases to judge dielectric constant κ. No formation energy or thermal conductivity was compared.", "properties": {"density": {"bar": "met", "least_change_taken_as_resolved": "10%"}, "Young's modulus": {"bar": "missed, with an error in a change of 20%, against a bar of 13% and 44% for predicting no change", "least_change_taken_as_resolved": "22%"}, "refractive index": {"bar": "missed, with an error in a change of 11%, against a bar of 3.5% and 22% for predicting no change", "least_change_taken_as_resolved": "13%"}, "mean bond length": {"bar": "missed, with an error in a change of 2.7% among films, against a bar of 2% and 22% for predicting no change", "least_change_taken_as_resolved": "4%"}, "mean coordination number": {"bar": "missed, with an error in a change of 13% (15% among films), against a bar of 10% and 69% for predicting no change", "least_change_taken_as_resolved": "17%"}}, "failed": {"Tauc gap, between like materials": "an error in a change of 29%, against a bar of 9% and 24% for predicting no change"}}, "atoms_in_the_cell": {"Ge": 49, "In": 20, "Se": 31}, "density_g_per_cm3": 5.453, "youngs_modulus_gpa": 53.221, "mean_coordination": 3.7, "mean_bond_length_angstrom": 2.591, "formation_energy_ev_per_atom": -0.163, "refractive_index": 4.367, "tauc_gap_ev": 0.646, "bulk_modulus_gpa": 43.467, "shear_modulus_gpa": 20.534, "hse06_gap_between_levels_at_gamma_ev": 0.538, "failures": ["It gave no response to a field. The electrons didn't reach self-consistency."], "structure_from_the_learned_potential": {"cubic_cell_side_angstrom": 13.693, "positions_angstrom": {"Ge": [[6.357, 8.789, 4.806], [12.266, 4.355, 1.878], [8.835, 6.381, 2.185], [5.923, 8.546, 2.393], [1.452, 6.079, 3.685], [2.259, 5.583, 1.427], [12.519, 10.061, 4.388], [10.636, 7.819, 9.454], [8.719, 2.634, 1.657], [3.802, 12.093, 4.4], [2.626, 8.135, 4.384], [6.528, 6.424, 1.284], [12.712, 6.268, 3.363], [7.744, 10.057, 1.754], [4.51, 7.658, 5.953], [11.71, 7.54, 7.227], [3.825, 3.877, 6.343], [0.199, 9.318, 0.809], [9.995, 4.626, 0.927], [4.782, 1.537, 6.738], [12.241, 8.528, 2.478], [2.311, 7.97, 0.602], [3.475, 8.89, 12.26], [13.127, 4.943, 10.272], [11.62, 3.455, 6.041], [3.554, 9.206, 2.301], [8.383, 7.881, 8.352], [0.587, 13.187, 5.285], [0.38, 8.042, 7.533], [10.735, 5.4, 9.857], [10.789, 9.491, 6.083], [1.737, 3.993, 5.009], [3.029, 11.622, 2.1], [9.874, 8.598, 1.548], [2.204, 11.541, 6.173], [0.441, 4.358, 0.227], [2.015, 12.275, 10.07], [0.984, 9.477, 5.601], [8.543, 8.381, 5.847], [5.283, 12.981, 7.981], [6.055, 11.192, 4.851], [9.687, 11.351, 12.77], [12.674, 12.347, 3.502], [11.442, 5.865, 5.413], [4.069, 13.383, 0.63], [0.247, 13.208, 13.286], [9.139, 6.258, 4.705], [3.455, 11.349, 8.299], [0.566, 11.679, 1.629]], "In": [[8.975, 11.75, 10.131], [12.805, 9.305, 12.071], [1.255, 2.074, 12.562], [9.572, 4.428, 12.01], [8.137, 1.873, 9.093], [4.453, 8.812, 8.4], [5.248, 1.193, 12.108], [7.744, 4.717, 6.357], [10.344, 12.851, 1.676], [6.261, 0.312, 1.941], [11.027, 1.994, 11.76], [13.122, 11.84, 9.128], [6.112, 9.123, 12.008], [10.362, 0.13, 6.455], [4.678, 4.443, 1.207], [1.342, 5.847, 8.646], [1.543, 1.578, 3.87], [12.328, 1.97, 3.154], [2.007, 1.585, 7.93], [5.507, 5.346, 10.843]], "Se": [[7.124, 11.131, 13.378], [10.091, 8.87, 12.797], [7.287, 3.249, 11.13], [13.363, 2.549, 10.378], [12.098, 0.929, 0.429], [2.88, 0.841, 10.53], [10.678, 11.179, 7.865], [13.189, 0.204, 7.343], [10.072, 3.876, 8.043], [6.492, 2.946, 2.656], [7.135, 6.771, 12.572], [13.254, 6.038, 12.403], [3.994, 3.809, 12.395], [4.325, 0.774, 4.493], [3.53, 4.366, 8.677], [6.763, 6.095, 8.482], [7.28, 2.107, 6.601], [2.681, 1.577, 1.379], [3.407, 7.317, 10.39], [6.905, 9.586, 9.452], [9.703, 1.429, 3.487], [7.15, 12.145, 6.728], [10.252, 0.444, 9.567], [8.271, 0.817, 0.138], [6.572, 13.393, 9.972], [7.776, 11.97, 3.274], [0.269, 3.818, 6.929], [0.458, 9.387, 9.564], [12.305, 12.006, 11.718], [5.231, 5.445, 5.16], [2.55, 11.139, 12.153]]}}, "structure_relaxed_by_dft": {"cubic_cell_side_angstrom": 13.623, "positions_angstrom": {"Ge": [[6.295, 8.715, 4.847], [12.186, 4.326, 1.921], [8.723, 6.324, 2.254], [5.87, 8.452, 2.421], [1.448, 6.012, 3.698], [2.214, 5.513, 1.434], [12.453, 9.968, 4.265], [10.59, 7.984, 9.448], [8.76, 2.571, 1.651], [3.69, 11.962, 4.346], [2.606, 8.088, 4.332], [6.401, 6.275, 1.373], [12.638, 6.231, 3.378], [7.659, 9.978, 1.738], [4.394, 7.568, 5.95], [11.618, 7.585, 7.217], [3.836, 3.743, 6.317], [0.162, 9.283, 0.714], [9.956, 4.655, 0.991], [4.018, 1.308, 6.797], [12.174, 8.43, 2.383], [2.254, 7.88, 0.621], [3.47, 8.74, 12.23], [13.151, 5.025, 10.19], [11.443, 3.496, 6.081], [3.532, 9.136, 2.254], [8.304, 7.878, 8.383], [0.567, 13.135, 5.317], [0.369, 8.044, 7.44], [10.767, 5.564, 9.887], [10.758, 9.478, 5.984], [1.761, 3.912, 4.956], [2.98, 11.531, 2.043], [9.779, 8.535, 1.552], [2.134, 11.471, 6.171], [0.391, 4.327, 0.233], [2.061, 12.21, 10.08], [0.951, 9.431, 5.497], [8.485, 8.371, 5.877], [5.22, 12.997, 7.946], [5.945, 11.117, 4.818], [9.684, 11.312, 12.658], [12.545, 12.299, 3.517], [11.36, 5.891, 5.434], [3.976, 13.237, 0.421], [0.303, 13.111, 13.226], [9.041, 6.23, 4.756], [3.456, 11.281, 8.257], [0.537, 11.61, 1.663]], "In": [[9.071, 11.557, 9.892], [12.65, 9.116, 11.921], [1.317, 2.052, 12.567], [9.624, 4.563, 12.009], [8.042, 1.804, 9.031], [4.367, 8.738, 8.37], [5.513, 1.386, 12.18], [7.777, 4.598, 6.393], [10.364, 12.547, 1.663], [6.259, 0.218, 1.747], [10.864, 2.012, 11.684], [13.11, 11.809, 9.097], [6.092, 9.036, 11.975], [10.297, 0.616, 6.405], [4.552, 4.258, 1.204], [1.377, 5.865, 8.499], [1.469, 1.532, 3.785], [12.371, 1.843, 2.87], [1.716, 1.808, 8.317], [5.523, 5.37, 10.799]], "Se": [[7.047, 11.092, 13.296], [9.978, 8.762, 12.736], [7.37, 3.359, 11.025], [13.377, 2.623, 10.323], [11.972, 0.823, 0.322], [2.993, 0.814, 10.579], [10.802, 11.342, 7.523], [13.217, 0.324, 7.416], [10.057, 3.985, 8.154], [6.522, 2.831, 2.601], [7.113, 6.688, 12.586], [13.476, 6.112, 12.305], [3.904, 3.911, 12.252], [4.234, 0.692, 4.459], [3.472, 4.24, 8.651], [6.658, 6.102, 8.402], [7.341, 2.055, 6.546], [2.842, 1.665, 1.377], [3.35, 7.205, 10.315], [6.77, 9.556, 9.42], [9.788, 1.305, 3.418], [7.051, 12.174, 6.646], [10.234, 0.486, 9.535], [8.413, 0.803, 0.061], [6.529, 13.315, 9.929], [7.711, 11.875, 3.265], [0.239, 3.822, 6.854], [0.507, 9.334, 9.489], [12.293, 11.884, 11.68], [5.21, 5.353, 5.146], [2.757, 11.056, 12.149]]}}, "run_times": ["melt and quench on a learned NEP in LAMMPS, and an anneal on PET-MAD-S 1.6, 6 runs (100 atoms): 989 to 1,045 s each on 4 vCPUs (AMD EPYC).", "r²SCAN+rVV10 relaxation in VASP, 6 runs (100 atoms): 353 to 732 s each on 16 vCPUs (AMD EPYC, Intel Xeon).", "r²SCAN response to a field in VASP, 2 runs (100 atoms): 1,623 to 2,855 s each on 16 vCPUs (AMD EPYC, Intel Xeon).", "r²SCAN+rVV10 force constants in VASP, 2 runs (100 atoms): 365 to 2,658 s each on 16 vCPUs (AMD EPYC, Intel Xeon).", "r²SCAN+rVV10 elastic constants in VASP, 6 runs (100 atoms): 846 to 1,307 s each on 16 vCPUs (AMD EPYC, Intel Xeon).", "HSE06 levels in VASP, 4 runs (100 atoms): 95 to 333 s each on 16 vCPUs (AMD EPYC, Intel Xeon).", "r²SCAN optical spectrum in VASP, 4 runs (100 atoms): 308 to 513 s each on 16 vCPUs (AMD EPYC).", "r²SCAN response to a field in VASP, with no result, 2 runs: 58 to 8,147 s each on 16 vCPUs (AMD EPYC, Intel Xeon)."]}